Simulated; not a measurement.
{"formula": "Co3(C2O4)(SeO3)2", "space_group": "C2/m", "property": "shifts of the vibrations at Γ with pressure", "method": {"name": "harmonic modes at Γ, from force constants by displacements in r²SCAN+U, in cells with 2% less and more volume, with the shape and atoms relaxed, in the same magnetic order", "program": "The DFT code, with our own scripts for the modes and their slopes", "known_error": "We haven't tested a magnet's slopes against measurement, but in 14 insulators without moments, half of 62 measured slopes, all under 10 cm⁻¹ per GPa, were met within 0.4."}, "notes": ["A Grüneisen parameter is −d ln ν/d ln V, and a slope is that times the frequency over the bulk modulus, both at zero pressure and 0 K.", "In our tests, two codes' Grüneisen parameters differed by up to 0.15 for lines above 170 cm⁻¹, and mostly by up to 0.4 for those from 90 to 150, and none under 90 was compared. For a line near 90 cm⁻¹ that pressure softens fast, they were −5.9 and −4.4.", "Polar modes are taken at their transverse frequencies.", "The magnetic order lowers the symmetry, and so splits some lines. Their means are given.", "The cell's angles change too, so the axes' changes needn't add up to the volume's.", "The remaining notes are on the crystal's structure and ground state.", "In our tests on oxides, the gap in r²SCAN with a U missed measured ones by 0.5 eV on average, and was about as often too wide as too narrow.", "r²SCAN+U can choose the wrong magnetic order, or give one to a crystal that really has none."], "structure": {"cell": {"a": 9.212, "b": 6.532, "c": 7.818, "beta": 117.24}, "sites": [["Co", "2a", 0, 0, 0], ["Co", "4i", 0.3085, 0, 0.8186], ["C", "4i", 0.043, 0, 0.4345], ["Se", "4i", 0.3414, 0, 0.2575], ["O", "4i", 0.0508, 0, 0.7444], ["O", "4i", 0.1953, 0, 0.5161], ["O", "4i", 0.4418, 0, 0.1219], ["O", "8j", 0.197, 0.1882, 0.1527]], "relaxed_in": "r²SCAN+U (U = 2.3 eV on Co)", "starting_structure": "a calculated one from the Materials Project"}, "values": {"highest_mode_slope_cm-1_per_GPa": 4.2, "highest_mode_gruneisen_parameter": 0.17, "least_gruneisen_parameter_of_modes_from_50_cm-1": -1.8, "modes": [{"frequency_cm-1": 86, "symmetry": "Au", "allowed_in": "infrared", "gruneisen_parameter": -0.8, "slope_cm-1_per_GPa": -1.0, "kinetic_energy_and_motion": "O 39%, Se 32%, Co 22%"}, {"frequency_cm-1": 87, "symmetry": "Bg", "allowed_in": "Raman", "gruneisen_parameter": -0.7, "slope_cm-1_per_GPa": -0.9, "kinetic_energy_and_motion": "Se 63%, Co 21%, O 16%; shifts SeO₃ groups"}, {"frequency_cm-1": 105, "symmetry": "Bg", "allowed_in": "Raman", "gruneisen_parameter": -1.8, "slope_cm-1_per_GPa": -2.8, "kinetic_energy_and_motion": "O 89%; turns C₂O₄ groups"}, {"frequency_cm-1": 113, "symmetry": "Bu", "allowed_in": "infrared", "gruneisen_parameter": 6.7, "slope_cm-1_per_GPa": 11.3, "kinetic_energy_and_motion": "Co 88%"}, {"frequency_cm-1": 130, "symmetry": "Ag", "allowed_in": "Raman", "gruneisen_parameter": 0.5, "slope_cm-1_per_GPa": 1.1, "kinetic_energy_and_motion": "Co 69%, O 20%"}, {"frequency_cm-1": 155, "symmetry": "Ag", "allowed_in": "Raman", "gruneisen_parameter": 0.4, "slope_cm-1_per_GPa": 0.9, "kinetic_energy_and_motion": "Se 60%, O 22%, Co 18%; shifts SeO₃ groups"}, {"frequency_cm-1": 155, "symmetry": "Au", "allowed_in": "infrared", "gruneisen_parameter": -0.1, "slope_cm-1_per_GPa": -0.1, "kinetic_energy_and_motion": "O 65%, Co 24%"}, {"frequency_cm-1": 159, "symmetry": "Bu", "allowed_in": "infrared", "gruneisen_parameter": 1.3, "slope_cm-1_per_GPa": 3.2, "kinetic_energy_and_motion": "Co 41%, O 28%, Se 23%"}, {"frequency_cm-1": 164, "symmetry": "Bg", "allowed_in": "Raman", "gruneisen_parameter": 0.5, "slope_cm-1_per_GPa": 1.2, "kinetic_energy_and_motion": "O 73%, Co 16%; turns C₂O₄ groups"}, {"frequency_cm-1": 179, "symmetry": "Bu", "allowed_in": "infrared", "gruneisen_parameter": 3.11, "slope_cm-1_per_GPa": 8.3, "kinetic_energy_and_motion": "O 50%, Se 24%, C 18%; shifts C₂O₄ groups"}, {"frequency_cm-1": 181, "symmetry": "Bg", "allowed_in": "Raman", "gruneisen_parameter": 0.18, "slope_cm-1_per_GPa": 0.5, "kinetic_energy_and_motion": "O 96%"}, {"frequency_cm-1": 186, "symmetry": "Au", "allowed_in": "infrared", "gruneisen_parameter": 0.09, "slope_cm-1_per_GPa": 0.2, "kinetic_energy_and_motion": "O 95%; turns SeO₃ groups"}, {"frequency_cm-1": 200, "symmetry": "Ag", "allowed_in": "Raman", "gruneisen_parameter": 0.97, "slope_cm-1_per_GPa": 2.9, "kinetic_energy_and_motion": "Se 57%, O 32%; shifts SeO₃ groups"}, {"frequency_cm-1": 203, "symmetry": "Bu", "allowed_in": "infrared", "gruneisen_parameter": 0.63, "slope_cm-1_per_GPa": 1.9, "kinetic_energy_and_motion": "Co 62%, O 31%"}, {"frequency_cm-1": 210, "symmetry": "Au", "allowed_in": "infrared", "gruneisen_parameter": 0.3, "slope_cm-1_per_GPa": 0.9, "kinetic_energy_and_motion": "O 78%, Co 15%"}, {"frequency_cm-1": 235, "symmetry": "Ag", "allowed_in": "Raman", "gruneisen_parameter": 0.98, "slope_cm-1_per_GPa": 3.4, "kinetic_energy_and_motion": "O 46%, Co 38%, Se 16%"}, {"frequency_cm-1": 237, "symmetry": "Au", "allowed_in": "infrared", "gruneisen_parameter": 2.25, "slope_cm-1_per_GPa": 7.9, "kinetic_energy_and_motion": "Co 87%"}, {"frequency_cm-1": 239, "symmetry": "Bg", "allowed_in": "Raman", "gruneisen_parameter": 1.12, "slope_cm-1_per_GPa": 4.0, "kinetic_energy_and_motion": "O 51%, Co 44%"}, {"frequency_cm-1": 250, "symmetry": "Bu", "allowed_in": "infrared", "gruneisen_parameter": 0.31, "slope_cm-1_per_GPa": 1.2, "kinetic_energy_and_motion": "O 65%, Co 17%"}, {"frequency_cm-1": 270, "symmetry": "Ag", "allowed_in": "Raman", "gruneisen_parameter": 0.69, "slope_cm-1_per_GPa": 2.8, "kinetic_energy_and_motion": "O 63%, Co 29%; stretches Co–O"}, {"frequency_cm-1": 293, "symmetry": "Bu", "allowed_in": "infrared", "gruneisen_parameter": 0.68, "slope_cm-1_per_GPa": 2.9, "kinetic_energy_and_motion": "O 48%, Co 36%; stretches Co–O"}, {"frequency_cm-1": 294, "symmetry": "Ag", "allowed_in": "Raman", "gruneisen_parameter": 1.01, "slope_cm-1_per_GPa": 4.4, "kinetic_energy_and_motion": "O 56%, Co 34%; stretches Co–O"}, {"frequency_cm-1": 318, "symmetry": "Au", "allowed_in": "infrared", "gruneisen_parameter": 0.34, "slope_cm-1_per_GPa": 1.6, "kinetic_energy_and_motion": "O 81%, Se 16%; bends SeO₃ groups"}, {"frequency_cm-1": 329, "symmetry": "Bu", "allowed_in": "infrared", "gruneisen_parameter": 0.39, "slope_cm-1_per_GPa": 1.9, "kinetic_energy_and_motion": "Co 70%, Se 20%"}, {"frequency_cm-1": 341, "symmetry": "Bg", "allowed_in": "Raman", "gruneisen_parameter": 1.48, "slope_cm-1_per_GPa": 7.5, "kinetic_energy_and_motion": "O 82%; stretches Co–O"}, {"frequency_cm-1": 359, "symmetry": "Bg", "allowed_in": "Raman", "gruneisen_parameter": 0.42, "slope_cm-1_per_GPa": 2.2, "kinetic_energy_and_motion": "O 99%; stretches Co–O"}, {"frequency_cm-1": 413, "symmetry": "Au", "allowed_in": "infrared", "gruneisen_parameter": 1.21, "slope_cm-1_per_GPa": 7.5, "kinetic_energy_and_motion": "O 84%; turns SeO₃ groups"}, {"frequency_cm-1": 433, "symmetry": "Bu", "allowed_in": "infrared", "gruneisen_parameter": 0.77, "slope_cm-1_per_GPa": 4.9, "kinetic_energy_and_motion": "O 96%; bends C₂O₄ groups"}, {"frequency_cm-1": 453, "symmetry": "Ag", "allowed_in": "Raman", "gruneisen_parameter": 0.37, "slope_cm-1_per_GPa": 2.5, "kinetic_energy_and_motion": "O 91%; bends SeO₃ groups"}, {"frequency_cm-1": 455, "symmetry": "Bu", "allowed_in": "infrared", "gruneisen_parameter": 0.44, "slope_cm-1_per_GPa": 3.0, "kinetic_energy_and_motion": "O 87%; bends SeO₃ groups"}, {"frequency_cm-1": 478, "symmetry": "Au", "allowed_in": "infrared", "gruneisen_parameter": -0.14, "slope_cm-1_per_GPa": -1.0, "kinetic_energy_and_motion": "C 67%, O 33%; bends C₂O₄ groups"}, {"frequency_cm-1": 512, "symmetry": "Ag", "allowed_in": "Raman", "gruneisen_parameter": 0.65, "slope_cm-1_per_GPa": 5.0, "kinetic_energy_and_motion": "O 87%; bends C₂O₄ groups"}, {"frequency_cm-1": 550, "symmetry": "Bu", "allowed_in": "infrared", "gruneisen_parameter": 0.57, "slope_cm-1_per_GPa": 4.7, "kinetic_energy_and_motion": "O 83%; bends SeO₃ groups"}, {"frequency_cm-1": 562, "symmetry": "Ag", "allowed_in": "Raman", "gruneisen_parameter": 0.48, "slope_cm-1_per_GPa": 4.0, "kinetic_energy_and_motion": "O 86%; bends SeO₃ groups"}, {"frequency_cm-1": 615, "symmetry": "Ag", "allowed_in": "Raman", "gruneisen_parameter": 0.44, "slope_cm-1_per_GPa": 4.1, "kinetic_energy_and_motion": "O 84%; bends C₂O₄ groups"}, {"frequency_cm-1": 670, "symmetry": "Bg", "allowed_in": "Raman", "gruneisen_parameter": 0.44, "slope_cm-1_per_GPa": 4.4, "kinetic_energy_and_motion": "O 84%, Se 16%; stretches Se–O antisymmetrically"}, {"frequency_cm-1": 685, "symmetry": "Au", "allowed_in": "infrared", "gruneisen_parameter": 0.41, "slope_cm-1_per_GPa": 4.2, "kinetic_energy_and_motion": "O 85%; stretches Se–O antisymmetrically"}, {"frequency_cm-1": 719, "symmetry": "Bu", "allowed_in": "infrared", "gruneisen_parameter": 0.52, "slope_cm-1_per_GPa": 5.6, "kinetic_energy_and_motion": "O 83%, Se 16%; stretches Se–O antisymmetrically"}, {"frequency_cm-1": 725, "symmetry": "Ag", "allowed_in": "Raman", "gruneisen_parameter": 0.55, "slope_cm-1_per_GPa": 5.9, "kinetic_energy_and_motion": "O 86%; stretches Se–O antisymmetrically"}, {"frequency_cm-1": 787, "symmetry": "Bu", "allowed_in": "infrared", "gruneisen_parameter": 0.17, "slope_cm-1_per_GPa": 1.9, "kinetic_energy_and_motion": "O 77%, C 22%; bends C₂O₄ groups"}, {"frequency_cm-1": 798, "symmetry": "Bu", "allowed_in": "infrared", "gruneisen_parameter": 0.42, "slope_cm-1_per_GPa": 5.0, "kinetic_energy_and_motion": "O 91%; stretches Se–O symmetrically"}, {"frequency_cm-1": 829, "symmetry": "Ag", "allowed_in": "Raman", "gruneisen_parameter": 0.42, "slope_cm-1_per_GPa": 5.2, "kinetic_energy_and_motion": "O 92%; stretches Se–O symmetrically"}, {"frequency_cm-1": 846, "symmetry": "Bg", "allowed_in": "Raman", "gruneisen_parameter": -0.06, "slope_cm-1_per_GPa": -0.8, "kinetic_energy_and_motion": "C 89%; bends C₂O₄ groups"}, {"frequency_cm-1": 900, "symmetry": "Ag", "allowed_in": "Raman", "gruneisen_parameter": 0.25, "slope_cm-1_per_GPa": 3.4, "kinetic_energy_and_motion": "O 73%, C 26%; stretches C–C"}, {"frequency_cm-1": 1331, "symmetry": "Bu", "allowed_in": "infrared", "gruneisen_parameter": 0.2, "slope_cm-1_per_GPa": 3.9, "kinetic_energy_and_motion": "O 55%, C 45%; stretches C–O symmetrically"}, {"frequency_cm-1": 1427, "symmetry": "Ag", "allowed_in": "Raman", "gruneisen_parameter": 0.18, "slope_cm-1_per_GPa": 3.8, "kinetic_energy_and_motion": "C 63%, O 37%; stretches C–O symmetrically"}, {"frequency_cm-1": 1633, "symmetry": "Bu", "allowed_in": "infrared", "gruneisen_parameter": 0.14, "slope_cm-1_per_GPa": 3.5, "kinetic_energy_and_motion": "C 70%, O 30%; stretches C–O antisymmetrically"}, {"frequency_cm-1": 1637, "symmetry": "Ag", "allowed_in": "Raman", "gruneisen_parameter": 0.17, "slope_cm-1_per_GPa": 4.2, "kinetic_energy_and_motion": "C 76%, O 24%; stretches C–O antisymmetrically"}], "bulk_modulus_GPa": 67, "percent_change_of_axes_for_1_percent_of_volume": {"a": 0.2, "b": 0.37, "c": 0.58}}, "ground_state": {"method": "r²SCAN+U", "program": "dft", "energy_above_hull_meV_per_atom": 102, "magnetic_order": "antiferromagnetic"}, "notes_on_the_results": {"notes": ["A separate calculation of its harmonic spectrum, by frozen waves, found no imaginary mode at its own wavevectors."]}, "run_times": {"this_property": ["r²SCAN+U relaxation in a fixed cell, 9 runs (34 atoms, 105 k-points, spin-polarised): from 91 s (3 steps) to 3.1 min (5 steps) on 16 vCPUs (AMD EPYC), summing to 22 min.", "r²SCAN+U finite-difference Γ-point phonons with their ground state, 3 runs (34 atoms, 45 k-points, spin-polarised): 31 to 66 min each on 16 vCPUs (AMD EPYC), summing to 2.2 h.", "Together these used 41 vCPU-hours."]}}